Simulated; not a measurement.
{"formula": "Ag2In2Te3S", "space_group": "C2", "property": "effective masses", "method": {"name": "r²SCAN+rVV10 without spin–orbit coupling or phonons, as the bare bands' conductivity masses, averaged over each edge's carriers at 300 K", "program": "The DFT code and BoltzTraP2 26.3.1", "known_error": "In our tests against HSE06 with spin–orbit coupling, r²SCAN's mean masses were 8% off for the electrons of 12 semiconductors and 13% off for the holes of nine, which were mostly too light."}, "notes": ["A carrier's mass is the harmonic mean over directions.", "The distance to the next band is the least at one k-point, among the states within 0.1 eV of the edge.", "Spin–orbit coupling on its heavy atoms can change the masses markedly.", "The remaining notes are on the crystal's structure and ground state.", "r²SCAN+rVV10 puts Cu's and Ag's filled d levels too high, so such a compound's gap is typically 0.6 to 1.1 eV too narrow, and can close.", "With spin–orbit coupling a gap in r²SCAN+rVV10 is usually too narrow, so it needn't be nearer the real one than the gap without."], "values": {"electron_mass_mₑ": 0.092, "electron_masses_by_direction_mₑ": {"at 11° from a": 0.078, "at 11° from the normal to the ab plane": 0.1, "along b": 0.1}, "electron_density_of_states_mass_mₑ": 0.085, "effective_density_of_conduction_states_at_300_K_per_cm3": 6.2e+17, "conduction_bottom_at": "Γ", "distance_to_the_next_conduction_band_eV": 1.67, "hole_mass_mₑ": 0.5, "hole_masses_by_direction_mₑ": {"at 9° from a": 0.26, "along b": 0.76, "at 9° from the normal to the ab plane": 1.1}, "hole_density_of_states_mass_mₑ": 0.63, "effective_density_of_valence_states_at_300_K_per_cm3": 1.3e+19, "valence_top_at": "Γ", "distance_to_the_next_valence_band_eV": 0.05}, "structure": {"cell": {"a": 13.755, "b": 6.363, "c": 6.275, "beta": 116.11}, "sites": [["Ag", "4c", 0.1116, 0, 0.8259], ["In", "4c", 0.1214, 0.4683, 0.3818], ["Te", "2a", 0, 0.7342, 0], ["Te", "4c", 0.2482, 0.2222, 0.2358], ["S", "2b", 0, 0.2517, 0.5]], "relaxed_in": "r²SCAN+rVV10", "starting_structure": "a calculated one, made by putting other elements into a structure from the Materials Project or the Crystallography Open Database and relaxing it with the learned potential PET-OMat"}, "ground_state": {"method": "r²SCAN+rVV10", "program": "dft", "energy_above_hull_meV_per_atom": 22, "magnetic_order": "none"}, "run_times": {"this_property": ["r²SCAN+rVV10 single point with band energies, 6 runs (8 atoms, 96 k-points): from 26 s (bands at 65 k-points) to 61 s (bands at 320 k-points) on 16 vCPUs (AMD EPYC), summing to 4.2 min.", "BoltzTraP2, band interpolation and Boltzmann transport (8 atoms, 4 bands, 640 irreducible k-points): 34 s on 4 vCPUs (AMD EPYC).", "Together these used 69 vCPU-minutes."]}}